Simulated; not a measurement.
{"formula": "NdVO4", "space_group": "I4_1/amd", "property": "relaxed structure and ground state", "method": {"name": "optB86b-vdW", "program": "VASP 6.6.1", "in_general": "The crystal is relaxed with density functional theory in VASP, a plane-wave PAW code, using optB86b-vdW, a nonlocal van der Waals functional, with spin. DFT starts from a learned potential's guess (PET-MAD or PET-OMat) where that lies near the starting structure, and from the starting structure too where the guess goes far. A few collinear magnetic orders are tried wherever a moment survives, and the relaxation keeps the starting symmetry unless such an order lowers it. All this is at 0 K, for perfectly ordered crystals, without zero-point energy, spin–orbit coupling or a Hubbard U. VASP gives the energies, forces and stresses, and our own optimiser moves the atoms and the cell, with the stress corrected for the finite cutoff.", "caveats": ["Holding 4f in the core can leave false steps in formation energy against La and Lu, which keep it in the valence. We haven't measured them in optB86b-vdW. A frozen 4f shell overstates the lanthanides' contraction. In our r²SCAN tests against measured cells, insulators' volumes were typically 2% too large with Pr or Nd and 1 to 2% too small with Dy to Tm, against 0.5% too large with Y, La or Lu.", "Our PAW files hold the 4f electrons of Nd in the core, as those of a trivalent ion, so its 4f moments and levels are left out unless a method treats that shell by name."]}, "notes": ["Nd is calculated as trivalent, with its 4f electrons held in the core, so their moment and levels are left out.", "Holding 4f in the core can leave false steps in formation energy against La and Lu, which keep it in the valence. We haven't measured them in optB86b-vdW. A frozen 4f shell overstates the lanthanides' contraction. In our r²SCAN tests against measured cells, insulators' volumes were typically 2% too large with Pr or Nd and 1 to 2% too small with Dy to Tm, against 0.5% too large with Y, La or Lu."], "values": {"volume_Å3_per_atom": 14.54, "density_g_per_cm3": 4.93, "formation_energy_eV_per_atom": -3.161, "band_gap_eV": 2.94, "least_direct_gap_eV": 2.94, "magnetic_order_without_4f_moments": "none"}, "structure": {"origin_choice": 2, "cell": {"a": 7.36, "c": 6.439}, "sites": [["Nd", "4a", 0, 0.75, 0.125], ["V", "4b", 0, 0.25, 0.375], ["O", "16h", 0, 0.0698, 0.2055]], "relaxed_in": "optB86b-vdW", "starting_structure": "a measured one from the Crystallography Open Database", "before_relaxation": {"space_group": "I4_1/amd", "origin_choice": 2, "cell": {"a": 7.33, "c": 6.43}, "sites": [["Nd", "4a", 0, 0.75, 0.125], ["V", "4b", 0, 0.25, 0.375], ["O", "16h", 0, 0.06, 0.225]]}}, "measured": ["Measured at an unlisted temperature: a = 7.330 Å and c = 6.430 Å (Milligan and Vernon, Journal of Physical Chemistry 56, 145, 1952; COD 1527827). The relaxed volume is 1.0% larger. In the measured cell, the relaxed fractional coordinates put every atom within 0.15 Å of its measured place."], "notes_on_the_results": {"notes": ["Relaxed NdVO₄: space group I4_1/amd, 12 atoms in the primitive cell, 14.54 Å³ per atom, 4.93 g/cm³", "Neighbours: Nd has 8 O (4 at 2.41 and 4 at 2.51 Å) [distorted NdO₈ triangular dodecahedron]. V has 4 O at 1.72 Å [VO₄ tetrahedron, angles 101 to 114°]. O has 1 V at 1.72 Å and 2 Nd at 2.41 and 2.51 Å. The shortest Nd–V distance is 3.22 Å.", "DFT ends in this structure both from the starting structure and from a learned potential's guess.", "Formation energy: −3.161 eV per atom, from double hcp Nd (space group P6_3/mmc), bcc V (space group Im-3m) and O₂ molecules.", "Magnetism: no moments survive from a start with parallel spins. Nd's 4f moment is left out, since its 4f electrons are held in the core.", "Band gap (optB86b-vdW): 2.94 eV, direct, at Γ."]}, "run_times": {"this_calculation": ["The learned potential PET-OMat, first guess at the structure, which DFT may not use (12 atoms): 9 s on 4 vCPUs (AMD EPYC).", "VASP, optB86b-vdW single point, 3 runs (12 atoms): from 26 s (3×3×3 k-mesh, spin-polarised, light settings) to 89 s (5×5×5 k-mesh) on 16 vCPUs (AMD EPYC), summing to 2.9 min.", "The learned potential PET-OMat, finite-difference Hessian to precondition DFT's relaxation, 2 runs (12 atoms): 8 s each on 4 vCPUs (Intel Xeon).", "VASP, optB86b-vdW relaxation, 2 runs (12 atoms, 3×3×3 k-mesh): 1.8 min (3 steps) and 2.8 min (5 steps) on 16 vCPUs.", "VASP, optB86b-vdW single point with band energies (12 atoms, 45 k-points, bands at 79 k-points): 2.1 min on 16 vCPUs (AMD EPYC).", "Together these used 2.6 vCPU-hours."]}}